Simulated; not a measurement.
{"formula": "NbO2", "space_group": "I4_1/a", "property": "sound speeds, the Debye temperature, and rough estimates of the thermal conductivity", "method": {"name": "Christoffel's equation for sound, starting from the crystal as relaxed in RPBE", "program": "dft", "run_in": "RPBE", "by_quantity": ["Debye temperature, longitudinal speed of sound, transverse speed of sound: RPBE, from the elastic constants"], "in_general": "The elastic constants, from strained cells in the ground state's own method, give the speeds and the Debye temperature. Cahill's model gives the conductivity of a glass, and Slack's formula a rough one for the crystal, with no scattering calculated and the anharmonicity guessed from Poisson's ratio. In our test on 51 measured crystals, with r²SCAN's elastic constants, Slack's was typically off by a factor of 2.6, either way. The ground state's own program gives the stresses. Our own scripts fit the elastic constants to them, and apply the published formulas."}, "structure": {"origin_choice": 2, "cell": {"a": 13.896, "c": 6.076}, "sites": [["Nb", "16f", 0.1135, 0.1244, 0.4737], ["Nb", "16f", 0.125, 0.3846, 0.2181], ["O", "16f", 0.0135, 0.3741, -0.012], ["O", "16f", 0.0251, 0.3758, 0.5036], ["O", "16f", 0.1249, 0.0225, 0.7487], ["O", "16f", 0.1251, 0.0139, 0.2583]], "relaxed_in": "RPBE", "starting_structure": "a measured one from the Crystallography Open Database"}, "values": {"longitudinal_sound_speed_of_a_polycrystal_in_km/s": 7.18, "shear_sound_speed_of_a_polycrystal_in_km/s": 3.69, "Debye_mean_of_the_sound_speeds_in_km/s": 4.12, "highest_sound_speed_in_any_direction_in_km/s": 7.47, "lowest_sound_speed_in_any_direction_in_km/s": 3.17, "acoustic_impedance_of_a_polycrystal_in_MRayl": 40.6, "Debye_temperature_from_the_elastic_constants_in_K": 533, "least_lattice_thermal_conductivity_at_300_K_by_Cahill's_model_in_W/(m_K)": 1.23, "lattice_thermal_conductivity_at_300_K_by_Slack's_formula_in_W/(m_K)": 3.1}, "notes_on_the_results": {"notes": ["Sound, from the elastic constants by the DFT code's RPBE: in a polycrystal 7.18 km/s lengthwise and 3.69 in shear, from a bulk modulus of 189 GPa, a shear modulus of 76.9 GPa and a density of 5.66 g/cm³. Its acoustic impedance is 40.6 MRayl.", "The three waves' speeds in km/s are 7.22, 3.81 and 3.17 along a; 7.47, 3.81 and 3.81 along c. Over all directions they range from 3.17 to 7.47.", "Debye temperature: 533 K, from a mean speed of 4.12 km/s, which is over the single crystal's directions and weights the slowest waves most.", "Cahill's model gives 1.23 W/(m K) at 300 K for the conductivity that its lattice would have as a glass, which is roughly the least that it could have.", "Slack's formula gives 3.1 W/(m K) at 300 K, for 48 atoms in the primitive cell and a Grüneisen parameter of 1.91, which is only guessed from Poisson's ratio, 0.32. No scattering of phonons was calculated."]}, "run_times": {"this_calculation": ["RPBE relaxation in a fixed cell for the elastic constants, 5 runs (48 atoms, 81 k-points): from 19 s (2 steps) to 5.7 min (8 steps) on 16 vCPUs, summing to 18 min."]}}